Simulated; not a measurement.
{"formula": "Bi10Mo3O24", "space_group": "C2", "property": "point defect", "of": {"defect": "C on O's site", "site": ["O", "4c", 0.1757, 0.1386, 0.8372]}, "method": {"name": "HSE06 supercell at one k-point, with the atoms held where r²SCAN left them after a search in PBEsol, and corrected for its size", "program": "VASP 6.6.1, with our DFT code for the band gap and the permittivities, and pydefect 0.10.1 for the correction", "known_error": "Only two deep acceptors' levels were checked, which were 0.06 and 0.13 eV deeper than measured."}, "notes": ["Charges from +4 to −2 were calculated, in a supercell of 74 atoms whose images lie 10.4 Å apart. There, at one mean-value k-point, away from Γ, VASP relaxed 27 defect structures with PBEsol, and then, with r²SCAN, the best at each charge that the defect held. A relaxation stops, often at its first step in the second functional, once it is predicted to gain under 4 meV more in the first or 8 meV in the second, and that gain is counted. One that runs out of steps may have up to 50 meV left. The size correction (after Kumagai and Oba) uses a static permittivity of 24 to 39 by axis. Of three sites it is on the one that is lowest at a charge of −2, by 0.11 and 0.47 eV in PBEsol. Its other charges were started only there, and on another site its levels may differ. Of the 13 sites that O has, only three were calculated.", "In such a compound of Bi and Mo, HSE06's gap may be too wide as well as too narrow, and the levels' depths err with it.", "The remaining notes are on the crystal's structure and ground state.", "With spin–orbit coupling a gap in r²SCAN is usually too narrow, so it needn't be nearer the real one than the gap without."], "caution": "Some of these results are doubtful; see the notes after them.", "structure": {"cell": {"a": 23.734, "b": 5.658, "c": 8.729, "beta": 95.89}, "sites": [["Bi", "4c", 0.0367, 0.0003, 0.324], ["Bi", "4c", 0.0759, 0.5, 0.5907], ["Bi", "4c", 0.1483, 0.4789, 0.2475], ["Bi", "4c", 0.1929, 0.9182, 0.5458], ["Bi", "4c", 0.2397, 0.4764, 0.8126], ["Mo", "2a", 0, 0.5169, 0], ["Mo", "4c", 0.1265, 0.9575, 0.9251], ["O", "2b", 0, 0.2047, 0.5], ["O", "2b", 0, 0.7186, 0.5], ["O", "4c", 0.0102, 0.3472, 0.8353], ["O", "4c", 0.06, 0.6987, 0.0512], ["O", "4c", 0.0757, 0.892, 0.7666], ["O", "4c", 0.1029, 0.2669, 0.405], ["O", "4c", 0.1086, 0.1364, 0.0813], ["O", "4c", 0.1084, 0.7557, 0.4247], ["O", "4c", 0.171, 0.7153, 0.9892], ["O", "4c", 0.1757, 0.1386, 0.8372], ["O", "4c", 0.1757, 0.5725, 0.6438], ["O", "4c", 0.222, 0.7493, 0.3478], ["O", "4c", 0.2231, 0.2642, 0.313]], "relaxed_in": "r²SCAN", "starting_structure": "a calculated one from the Materials Project"}, "values": {"host_band_gap_eV": 3.82, "stable_charges": [4, 2, -2], "further_charges_may_be_stable": true, "transition_levels": [{"charges": "+4/+2", "above_valence_band_eV": 2.27, "below_conduction_band_eV": 1.55}, {"charges": "+2/-2", "above_valence_band_eV": 2.34, "below_conduction_band_eV": 1.47}]}, "ground_state": {"method": "r²SCAN", "program": "our DFT code", "energy_above_hull_meV_per_atom": 0, "magnetic_order": "none"}, "notes_on_the_results": {"notes": ["VASP then ran HSE06 on seven of the defect's structures and on the perfect cell, with the atoms held. Those are the states that were stable in r²SCAN or might become so, and the hybrid hasn't tested any other charge. The valence-band top is the perfect cell's highest level, moved by r²SCAN's step from its k-point to the true top, and the gap of 3.8 eV is HSE06's by our DFT code. These values leave out spin–orbit coupling, which narrows the ground state's gap by 0.12 eV.", "As the Fermi level rises through the gap, the defect's charge goes from +4 to +2, then −2. (+4/+2) lies 2.27 eV above the valence-band top and 1.55 eV below the conduction-band bottom. It takes more than one electron at once (negative U), and there the charge +3 lies 0.32 eV higher. (+2/−2) lies 2.34 eV above the valence-band top and 1.47 eV below the conduction-band bottom. It takes more than one electron at once (negative U), and there the charge +1 lies 0.44 eV higher, 0 lies 0.59 eV higher and −1 lies 0.59 eV higher.", "Counting from the valence-band top, the study from r²SCAN's energies, in the same gap, has (+4/+2) at 2.21 eV; (+2/−2) at 2.22 eV.", "At a charge of −2, it has 1 Mo at 1.82 Å, where O had 1 Mo at 1.78 Å. At a charge of +2, it has 1 O at 1.25 Å, where O had 1 Mo at 1.78 Å (of which 1 Mo is now 2.08 Å away), and lies 0.8 Å off the site, and 3 O atoms have moved 0.9 to 1.0 Å off their sites. At a charge of +4, it has 2 O at 1.28 to 1.36 Å, where O had 1 Mo at 1.78 Å (of which 1 Mo is now 4.01 Å away), and lies 2.4 Å off the site, and 2 O atoms have moved 1.0 Å off their sites.", "At a charge of +2, HSE06 leaves a force of 1.6 eV/Å, net of any in the perfect cell, on an atom, so that state might gain up to some tenths of an eV by relaxing.", "At a charge of +4 at least one starting structure didn't settle, or rearranged the whole cell, and is left out.", "No charge more positive than +4 was calculated, though it may reach one, so a level may be missing. At a charge of +4 it has moved so far that it is really an interstitial beside a vacancy. Only the nearest neighbours are listed, so longer bonds may be left out.", "The remaining notes are on the crystal's structure and ground state.", "The ground state's band edges weren't searched for again with spin–orbit coupling, so its gap with that may be too wide.", "Without spin–orbit coupling, a wide gap in r²SCAN of an oxide of Bi is typically within about 10% of the measured edge of absorption."]}, "run_times": {"this_property": ["Our DFT code, r²SCAN single point (37 atoms, 25 k-points): 18 s on 16 vCPUs (AMD EPYC).", "Our DFT code, HSE06 single point with band energies (37 atoms, 15 k-points, bands at 4 k-points): 6.4 min on 16 vCPUs (AMD EPYC).", "Our DFT code, r²SCAN single point with band energies (37 atoms, 36 k-points, bands at 4 k-points): 24 s on 16 vCPUs (AMD EPYC).", "Our DFT code, r²SCAN DFPT Γ-point phonons, permittivity and Born charges with their ground state (37 atoms, 25 k-points, further k-points of its own for the field's response): 4.8 min on 16 vCPUs (AMD EPYC).", "Our DFT code, r²SCAN DFPT Γ-point phonons with their ground state (37 atoms, 80 k-points): 26 min on 16 vCPUs (AMD EPYC).", "pydefect, finite-size charge corrections, 36 runs: 2 to 4 s each on 4 vCPUs, summing to 91 s.", "Its runs, timed or not, include those on the perfect crystal, and the semilocal search for the defect's structures."]}}